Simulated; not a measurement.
{"formula": "AgCd2InSe4", "space_group": "I-42m", "property": "surface energy and band edges", "of": {"face": "(1 1 0)", "terminations": ["Cd2Se2, with AgInSe2 at 2.16 Å beneath it as cut", "AgInSe2, with Cd2Se2 at 2.16 Å beneath it as cut"]}, "method": {"name": "r²SCAN+rVV10 on a slab, with HSE06 for the band edges that are marked so", "program": "dft", "known_error": "In our tests on ten faces, ionisation energies were on average 0.4 eV off in HSE06 and 0.8 in r²SCAN, and up to 1.1 and 1.7 too low (MgO), and seven faces' affinities 0.3 and 0.4 eV off on average, and up to 0.9 and 1.2; the surface energy is untested."}, "notes": ["The cut breaks 3.9 Cd–Se (2.64 Å), 1.9 Ag–Se (2.64 Å) and 1.9 In–Se (2.59 Å) bonds per nm², for the two new faces together.", "The slab's two sides differ, so its energy and stress are their means, and any pair of numbers is in the order of the terminations.", "The slab is bare and stoichiometric. A learned potential (PET-OMat) chose its cut and starting positions, from which r²SCAN+rVV10 relaxed it, with its middle held. A reconstruction may have been missed.", "The remaining notes are on the crystal's structure and ground state.", "r²SCAN+rVV10 puts Cu's and Ag's filled d levels too high, so such a compound's gap is typically 0.6 to 1.1 eV too narrow, and can close."], "values": {"mean_surface_energy_J_per_m2": 0.47, "ionisation_energy_eV": [5.83, 5.71], "electron_affinity_eV": [5.18, 5.07], "ionisation_energy_hse06_eV": [6.16, 6.03], "electron_affinity_hse06_eV": [4.97, 4.84], "mean_tensile_surface_stress_averaged_over_directions_N_per_m": 0.4, "outer_atoms_move_out_from_slab_middle_A": [{"Se": {"least": 0.02, "greatest": 0.45}, "Cd": -0.58}, {"Ag": -0.6, "In": -0.55, "Se": 0.2}]}, "structure": {"cell": {"a": 6.115, "c": 11.978}, "sites": [["Ag", "2a", 0, 0, 0], ["Cd", "4d", 0, 0.5, 0.25], ["In", "2b", 0, 0, 0.5], ["Se", "8i", 0.2468, 0.2468, 0.3769]], "relaxed_in": "r²SCAN+rVV10", "starting_structure": "a calculated one from the Alexandria database", "slab": {"atoms": 40, "thickness_A": 21.6, "surface_cell": {"a": 7.39, "b": 7.39, "gamma": 108.3}}}, "ground_state": {"method": "r²SCAN+rVV10", "program": "dft", "energy_above_hull_meV_per_atom": 1, "magnetic_order": "none"}, "run_times": {"this_property": ["The learned potential PET-OMat, first guess at the structure, which DFT may not use (8 atoms): 7 s on 4 vCPUs (Intel Xeon).", "The learned potential PET-OMat, screening and relaxations of candidate slabs, 3 runs (at most 128 atoms): from 60 s (1 face) to 3.0 min (13 faces) on 16 vCPUs (Intel Xeon), summing to 5.3 min.", "r²SCAN+rVV10 single point, 6 runs (cell with vacuum): from 25 s (32 atoms, 25 k-points) to 1.9 min (64 atoms, 15 k-points) on 16 vCPUs (AMD EPYC), summing to 5.2 min.", "r²SCAN+rVV10 single point, 7 runs: from 16 s (8 atoms, 150 k-points) to 79 s (24 atoms, 16 k-points, cell with vacuum) on 4 vCPUs, summing to 5.2 min.", "r²SCAN+rVV10 relaxation in a fixed cell (24 atoms, 9 k-points, cell with vacuum, 5 steps): 2.9 min on 4 vCPUs (Intel Xeon Platinum 8488C).", "r²SCAN+rVV10 relaxation in a fixed cell, 4 runs (cell with vacuum): from 30 s (32 atoms, 16 k-points, 2 steps) to 1.8 min (64 atoms, 8 k-points, 5 steps) on 16 vCPUs (AMD EPYC), summing to 3.8 min.", "r²SCAN+rVV10 relaxation in a fixed cell (48 atoms, 8 k-points, cell with vacuum, 7 steps): 7 s on one H100 GPU.", "r²SCAN+rVV10 single point with band energies, 3 runs (cell with vacuum): from 36 s (32 atoms, 25 k-points, bands at 16 k-points) to 2.7 min (64 atoms, 15 k-points, bands at 14 k-points) on 16 vCPUs (AMD EPYC), summing to 4.5 min.", "r²SCAN+rVV10 single point with band energies (8 atoms, 75 k-points, bands at 1 k-point): 8 s on 4 vCPUs (AMD EPYC).", "HSE06 single point (8 atoms, 75 k-points): 12 s on 16 vCPUs (AMD EPYC).", "HSE06 single point, 2 runs (24 atoms, 9 k-points, cell with vacuum): 5.9 to 15 min each on 16 vCPUs (AMD EPYC).", "HSE06 single point (48 atoms, 6 k-points, cell with vacuum): 3.5 h on 32 vCPUs (AMD EPYC).", "Together these used 123 vCPU-hours and 7 s of an H100.", "These runs were for 3 cuts of its faces together."]}}